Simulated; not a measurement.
{"material": "amorphous SiO₂/largely crystalline HfO₂ with an oxide layer of 50% Al and 50% Ge", "family": "dipole layers between amorphous silica and largely crystalline hafnia", "design": {"dopant": "Ge", "codopant": "Al", "share": 50}, "added_cations_1e14_per_cm2": {"Al": 3.63, "Ge": 3.63}, "method": "Learned potentials made this structure. NEP89 quenched the two films, and PET-MAD relaxed them, and then, with every mass set to 25 u, melted the middle of the stack at 5000 K, held it at 3200 K for 4.5 ps, cooled it to 1400 K in 9 ps and then to 100 K, and relaxed it. r²SCAN at 500 eV (PAW, Γ point, dipole correction) then relaxed it for up to 12 steps, towards 0.12 eV/Å. Atoms tagged 0 stayed where the potentials put them, and those tagged 2 moved as one body. The undoped stacks' and crystalline oxides' values were calculated beforehand in the DFT code, with the same PAW files. A threshold shift is the vacuum step of a blank, which is the same stack with a layer of HfO₂, less this stack's.", "check_against_measurements": "This method missed its check: for six elements, differences between mean shifts were 0.32 V off, where 0.25 was allowed and predicting no change gives 0.44. That supports a large change's direction, and not its size. The other quantities are unchecked. Measured with Al alone, in other stacks: +40 mV for each 10¹⁴/cm² (Suarez-Segovia et al., IEEE Electron Device Letters), and +0.12 V for 0.56 nm of its oxide (Zheng et al., IEEE Transactions on Electron Devices, 2022). No measured shift was compared for Ge.", "limits": "There is no silicon channel, gate metal or fixed charge, and the layer was put at the interface by hand. The potentials have no explicit long-range electrostatics. PET-MAD's energies favour large dipoles more than r²SCAN's do, so it probably exaggerates differences between layers. The slab's free faces can set its gap. The melt's height is fixed by an assumed volume for each oxide, which the added thickness mostly repeats.", "note": "This is one small glass. Its step scatters from glass to glass by 0.6 to 1.2 V, depending on the layer, so only the mean of many is a prediction. A state's shares are as the DFT code divides it among the atoms, and another division would give other shares.", "zero_of_the_shifts": "The blank only adds HfO₂ to HfO₂, which should shift nothing, yet its vacuum step lies 0.26 ± 0.05 V from that of the stack with no layer, for an unknown cause. So the zero of these shifts is unsure by about that much, and those from the blank were mostly more negative than the measured ones.", "threshold_shift_of_all_cells_V": {"mean": 0.237, "standard_error": 0.084, "cells": 124, "mean_from_the_stack_with_no_layer": 0.502}, "r2SCAN": {"vacuum_step_hafnia_less_silica_eV": -0.016, "slab_gap_eV": 3.6, "highest_filled_state_shares": {"O": 0.96, "Si": 0.0, "Hf": 0.04, "Al": 0.0, "Ge": 0.0}, "lowest_empty_state_shares": {"O": 0.59, "Si": 0.04, "Hf": 0.13, "Al": 0.02, "Ge": 0.22}, "threshold_shift_V": -1.607, "largest_force_left_eV_per_angstrom": 0.072, "dopants": {"Al": {"effective_coordination_number": 4.41, "oxygen_bond_angstrom": 1.807, "share_of_its_oxygens_on_Si": 0.4, "share_of_its_oxygens_on_Hf": 0.67}, "Ge": {"effective_coordination_number": 4.04, "oxygen_bond_angstrom": 1.769, "share_of_its_oxygens_on_Si": 0.29, "share_of_its_oxygens_on_Hf": 0.64}}, "Si_O_Si_bridges": 41, "oxygens_on_one_Si": 14, "O_O_bonds": 0}, "structure_from_the_learned_potentials": {"cell_angstrom": [10.5, 10.5, 29.0], "elements": "O Si O Si O O O Si Si Si Si O O O O O O O Si O O O O O O O O Si Si O O O Si Si Si Si O O O O O Si O Si Si O O Si O O O Si Si Si O O Si O O O O O O O O O O Si Si O O Si O O O O Hf O Hf O Hf O O O O O O O Hf O O O O Hf O Hf Hf Hf Hf Hf O O O O O O O O Hf Hf O O O O O O O O Hf Hf O O Hf O Hf O O Hf O Hf O Hf O O Hf O Hf O Hf Hf O Hf O O Al O Al O O O Al O O Ge Ge O O O Al Ge O O O Ge O O", "tags": "1110001101110111100011001101110100101100111100011110000000010000010000011221121111111212211212212211222212111121112221121222222221121121221211221111111111111111111111", "positions_angstrom": [[8.306, 4.05, 12.027], [1.334, 0.648, 12.093], [6.475, 2.724, 9.804], [8.991, 2.382, 6.554], [5.299, 9.043, 7.454], [9.316, 6.219, 5.469], [2.068, 0.24, 13.443], [9.266, 10.146, 11.023], [4.609, 7.704, 8.037], [2.458, 3.286, 11.291], [6.73, 9.282, 12.37], [1.936, 0.125, 10.69], [9.418, 9.768, 7.816], [4.594, 8.594, 17.537], [6.98, 5.386, 9.812], [3.696, 8.788, 12.174], [4.491, 4.826, 9.826], [3.86, 3.095, 8.342], [1.38, 1.75, 6.914], [6.755, 5.609, 5.461], [3.023, 4.078, 12.58], [4.275, 7.612, 9.632], [10.026, 8.776, 5.468], [5.055, 3.831, 6.202], [5.793, 4.067, 11.885], [8.567, 0.891, 10.204], [8.08, 2.36, 7.908], [4.617, 7.852, 11.193], [9.382, 5.222, 11.825], [8.813, 6.548, 12.705], [10.437, 7.407, 7.666], [2.179, 10.467, 16.253], [5.292, 5.45, 6.135], [2.692, 6.386, 6.486], [2.758, 1.012, 9.613], [8.342, 5.941, 9.094], [4.542, 6.554, 12.221], [9.504, 5.622, 10.215], [0.071, 2.704, 6.827], [8.96, 0.892, 5.85], [2.001, 4.219, 10.032], [1.433, 6.5, 15.04], [0.283, 4.802, 12.54], [8.813, 6.395, 14.321], [9.948, 10.167, 6.318], [8.339, 5.241, 7.654], [8.464, 3.611, 5.636], [7.475, 1.58, 9.198], [10.296, 0.266, 12.097], [1.772, 4.91, 15.26], [4.466, 1.546, 14.434], [4.161, 2.634, 6.82], [5.199, 0.071, 7.969], [8.218, 5.172, 6.034], [0.951, 0.298, 6.315], [2.693, 2.35, 6.148], [10.4, 7.28, 6.035], [2.547, 5.174, 7.579], [3.906, 0.121, 8.947], [10.041, 9.033, 10.093], [8.208, 7.57, 8.935], [5.4, 6.366, 7.502], [3.919, 6.022, 5.451], [6.625, 0.3, 8.676], [1.715, 1.569, 8.477], [3.397, 2.146, 10.629], [4.995, 1.237, 6.842], [9.597, 8.398, 8.666], [3.162, 4.442, 8.906], [3.12, 7.67, 7.38], [1.366, 6.71, 5.634], [5.983, 4.209, 10.253], [5.516, 4.634, 14.243], [1.791, 9.817, 23.544], [1.792, 6.32, 23.549], [7.046, 9.295, 17.434], [9.838, 4.463, 19.307], [1.79, 2.817, 23.545], [9.891, 8.151, 19.425], [1.929, 7.197, 16.431], [1.156, 1.219, 19.086], [0.056, 6.253, 19.907], [10.014, 2.813, 14.781], [1.284, 4.836, 18.131], [4.053, 9.312, 14.916], [4.196, 4.57, 21.535], [5.475, 6.273, 19.763], [9.446, 4.575, 21.534], [2.942, 8.068, 23.12], [6.134, 6.737, 17.185], [9.378, 4.496, 17.211], [9.45, 8.067, 21.535], [10.333, 6.595, 14.856], [2.939, 1.068, 23.117], [6.717, 1.07, 21.732], [1.049, 3.535, 13.926], [0.356, 9.818, 22.015], [5.607, 6.319, 22.019], [5.978, 8.111, 19.004], [2.323, 3.431, 17.124], [9.443, 1.074, 21.532], [1.471, 4.57, 21.73], [9.483, 9.822, 23.483], [9.481, 2.822, 23.485], [8.219, 4.867, 14.548], [9.484, 6.319, 23.491], [0.182, 2.794, 19.929], [1.506, 8.021, 18.746], [2.714, 9.021, 17.46], [4.453, 1.11, 19.378], [6.721, 4.571, 21.729], [6.059, 8.561, 11.091], [0.785, 2.122, 17.45], [5.572, 9.891, 19.86], [4.193, 1.069, 21.535], [7.044, 6.319, 23.548], [4.234, 9.82, 23.493], [2.803, 10.405, 18.975], [5.986, 8.373, 15.706], [8.188, 1.07, 23.117], [6.764, 4.418, 16.752], [4.234, 6.317, 23.488], [8.193, 8.068, 23.119], [1.476, 8.069, 21.729], [2.939, 4.567, 23.119], [7.04, 2.821, 23.546], [6.724, 8.068, 21.731], [5.603, 2.82, 22.019], [7.042, 9.818, 23.546], [5.804, 4.54, 18.769], [7.153, 2.477, 14.258], [5.604, 9.818, 22.02], [6.624, 10.479, 15.341], [7.957, 7.602, 19.031], [0.354, 2.82, 22.016], [4.244, 4.527, 17.202], [8.191, 4.57, 23.118], [1.468, 1.069, 21.728], [8.483, 3.226, 15.947], [0.356, 6.32, 22.019], [8.121, 1.63, 17.107], [8.116, 6.198, 17.362], [4.198, 8.075, 21.538], [4.23, 2.819, 23.487], [7.082, 4.015, 13.299], [7.905, 7.228, 15.413], [4.547, 4.917, 12.806], [1.318, 2.345, 12.075], [5.332, 1.14, 17.587], [6.332, 8.452, 13.683], [1.088, 6.549, 17.897], [2.933, 2.429, 18.804], [4.657, 6.876, 15.078], [3.782, 7.951, 13.773], [6.083, 1.096, 14.076], [6.238, 0.346, 12.527], [2.328, 2.431, 15.22], [5.546, 2.858, 19.787], [5.314, 5.293, 15.927], [6.839, 0.492, 17.07], [8.281, 9.347, 12.001], [2.196, 7.188, 13.809], [7.82, 4.9, 19.081], [2.961, 0.713, 14.884], [0.051, 10.023, 19.711], [9.919, 7.11, 17.588]]}, "structure_after_r2SCAN": {"cell_angstrom": [10.5, 10.5, 29.0], "elements": "O Si O Si O O O Si Si Si Si O O O O O O O Si O O O O O O O O Si Si O O O Si Si Si Si O O O O O Si O Si Si O O Si O O O Si Si Si O O Si O O O O O O O O O O Si Si O O Si O O O O Hf O Hf O Hf O O O O O O O Hf O O O O Hf O Hf Hf Hf Hf Hf O O O O O O O O Hf Hf O O O O O O O O Hf Hf O O Hf O Hf O O Hf O Hf O Hf O O Hf O Hf O Hf Hf O Hf O O Al O Al O O O Al O O Ge Ge O O O Al Ge O O O Ge O O", "tags": "1110001101110111100011001101110100101100111100011110000000010000010000011221121111111212211212212211222212111121112221121222222221121121221211221111111111111111111111", "positions_angstrom": [[8.29, 4.201, 11.992], [1.275, 0.742, 12.057], [6.459, 2.743, 9.787], [8.991, 2.382, 6.554], [5.299, 9.043, 7.454], [9.316, 6.219, 5.469], [2.009, 0.375, 13.406], [9.245, 10.176, 11.002], [4.609, 7.704, 8.037], [2.443, 3.321, 11.264], [6.651, 9.488, 12.255], [1.886, 0.177, 10.673], [9.418, 9.768, 7.816], [4.522, 8.9, 17.418], [6.975, 5.401, 9.794], [3.662, 8.903, 12.089], [4.488, 4.845, 9.797], [3.86, 3.095, 8.342], [1.38, 1.75, 6.914], [6.755, 5.609, 5.461], [3.006, 4.172, 12.506], [4.246, 7.637, 9.603], [10.026, 8.776, 5.468], [5.055, 3.831, 6.202], [5.766, 4.12, 11.859], [8.571, 0.927, 10.176], [8.08, 2.36, 7.908], [4.599, 7.949, 11.142], [9.375, 5.356, 11.773], [8.78, 6.72, 12.557], [10.437, 7.407, 7.666], [2.076, 10.808, 16.16], [5.292, 5.45, 6.135], [2.692, 6.386, 6.486], [2.76, 1.024, 9.613], [8.342, 5.941, 9.094], [4.571, 6.637, 12.082], [9.54, 5.652, 10.153], [0.071, 2.704, 6.827], [8.96, 0.892, 5.85], [1.978, 4.219, 9.99], [1.35, 6.764, 14.94], [0.289, 4.988, 12.462], [8.748, 6.655, 14.182], [9.948, 10.167, 6.318], [8.339, 5.241, 7.654], [8.464, 3.611, 5.636], [7.46, 1.593, 9.191], [10.251, 0.32, 12.079], [1.675, 5.168, 15.155], [4.382, 1.756, 14.123], [4.161, 2.634, 6.82], [5.199, 0.071, 7.969], [8.218, 5.172, 6.034], [0.951, 0.298, 6.315], [2.693, 2.35, 6.148], [10.4, 7.28, 6.035], [2.547, 5.174, 7.579], [3.906, 0.121, 8.947], [10.025, 9.045, 10.095], [8.208, 7.57, 8.935], [5.4, 6.366, 7.502], [3.919, 6.022, 5.451], [6.625, 0.3, 8.676], [1.715, 1.569, 8.477], [3.385, 2.165, 10.633], [4.995, 1.237, 6.842], [9.597, 8.398, 8.666], [3.162, 4.442, 8.906], [3.12, 7.67, 7.38], [1.366, 6.71, 5.634], [5.974, 4.23, 10.235], [5.485, 4.891, 14.158], [1.681, 10.251, 23.349], [1.682, 6.753, 23.354], [6.958, 9.624, 17.293], [9.769, 4.867, 19.16], [1.679, 3.251, 23.35], [9.781, 8.572, 19.237], [1.848, 7.5, 16.305], [1.058, 1.607, 18.911], [-0.018, 6.678, 19.71], [9.942, 3.074, 14.682], [1.213, 5.221, 18.002], [3.929, 9.592, 14.864], [4.086, 5.003, 21.34], [5.388, 6.68, 19.601], [9.335, 5.009, 21.339], [2.831, 8.502, 22.925], [6.076, 7.045, 17.028], [9.322, 4.849, 17.07], [9.339, 8.501, 21.34], [10.259, 6.87, 14.719], [2.828, 1.502, 22.922], [6.606, 1.504, 21.536], [1.008, 3.726, 13.852], [0.245, 10.251, 21.82], [5.496, 6.753, 21.824], [5.909, 8.507, 18.893], [2.245, 3.812, 16.995], [9.332, 1.508, 21.337], [1.361, 5.003, 21.535], [9.372, 10.255, 23.288], [9.37, 3.256, 23.29], [8.163, 5.133, 14.45], [9.374, 6.753, 23.296], [0.09, 3.195, 19.743], [1.395, 8.435, 18.59], [2.648, 9.367, 17.339], [4.358, 1.503, 19.198], [6.61, 5.004, 21.534], [5.987, 8.76, 10.975], [0.682, 2.524, 17.277], [5.5, 10.314, 19.68], [4.082, 1.503, 21.34], [6.933, 6.753, 23.353], [4.123, 10.254, 23.298], [2.723, 10.787, 18.81], [5.905, 8.673, 15.605], [8.077, 1.504, 22.922], [6.71, 4.722, 16.632], [4.123, 6.75, 23.293], [8.082, 8.502, 22.924], [1.366, 8.502, 21.534], [2.828, 5.001, 22.924], [6.929, 3.255, 23.351], [6.613, 8.502, 21.536], [5.492, 3.254, 21.824], [6.932, 10.252, 23.35], [5.735, 4.935, 18.635], [7.093, 2.713, 14.189], [5.494, 10.252, 21.825], [6.516, 10.756, 15.198], [7.874, 7.962, 18.871], [0.243, 3.253, 21.821], [4.179, 4.867, 17.075], [8.08, 5.004, 22.923], [1.357, 1.502, 21.533], [8.436, 3.525, 15.885], [0.245, 6.754, 21.824], [8.03, 1.921, 17.001], [8.058, 6.557, 17.215], [4.088, 8.508, 21.343], [4.119, 3.252, 23.292], [7.046, 4.236, 13.244], [7.828, 7.529, 15.223], [4.511, 5.045, 12.717], [1.254, 2.44, 12.019], [5.198, 1.472, 17.367], [6.15, 8.722, 13.566], [0.994, 6.93, 17.798], [2.823, 2.809, 18.661], [4.581, 7.158, 14.972], [3.693, 8.218, 13.735], [6.034, 1.35, 13.898], [6.276, 0.586, 12.359], [2.332, 2.701, 15.108], [5.453, 3.243, 19.6], [5.274, 5.591, 15.81], [6.725, 0.816, 16.916], [8.221, 9.413, 11.963], [2.132, 7.413, 13.696], [7.749, 5.292, 18.926], [2.931, 0.966, 14.787], [-0.066, 10.442, 19.509], [9.839, 7.494, 17.409]]}, "run_times": ["melt and quench of 2 cells with the learned potential PET-MAD, 64 runs (166 atoms): 2,075 to 5,449 s each on 4 vCPUs (AMD EPYC, Intel Xeon).", "r²SCAN relaxation, 128 runs (166 atoms): 101 to 726 s each on 16 vCPUs (AMD EPYC, Intel Xeon).", "HSE06 single point, 4 runs (166 atoms): 355 to 490 s each on 16 vCPUs (AMD EPYC)."]}